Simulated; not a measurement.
{"subject": "A step of wet etching: the Zr–N bond of ZrF₃–NHZr(OH)₃, attacked in water by OH⁻, with 3 further water molecules", "context": "The cluster is a free molecule that stands for one site of the oxidised surface of a nitride of Zr, with no lattice to hold it. A metal starts with at most four neighbours here, fewer than it has in many solids, and so may react far more easily than its film. Its levels include its uptake of water, which is taken to be fast, so they aren't like for like with a nonmetal's. It can take up only the case's own few waters, which it shares with any second metal, so it may still have too few. The etchant is met in TMAH, KOH and ammonia baths. Clusters and etchants are crossed systematically, so this needn't be a workable etch, and one step's rate isn't a film's etch rate.", "cluster_smiles": "[OH][Zr]([OH])([OH])[NH:2][Zr:1]([F])([F])[F]", "etchant_smiles": "[OH-:3]", "numbered_atoms": "1 is the centre, 2 leaves it, and 3 or an atom like it attacks. Protons on N, O, S and halogens are free to move, so the names are of the starting forms.", "total_charge": -1, "method": {"search": "A learned potential (OrbMol-v2), with a correction for the solvent that we fitted to DFT, searched at random for the complexes, intermediates and saddles, with protons passing directly or by way of the other molecules. It kept only paths on which the named etchant breaks the named bond, though a water may bind the centre too, and which leave the cluster's other bonds whole. So an attack by another of the molecules, on another bond or on a capping group may be faster. It also left out structures with a further bridge to a metal, which can be much lower. Most of that search ran on a quicker network that we taught to copy the potential, which then refined the lowest. A second search tried more of the waters on each metal, and other ways of sharing them and their protons, at the minima and saddles of the likelier paths, and a third did so again at those that then seemed to decide the barrier. DFT converged those that seemed clearly lower, and ωB97M-V chose among them. B3LYP-D4 binds each of a metal's ligands about 10 kJ/mol more weakly than ωB97M-V. That, and its liking for H₃O⁺, were then allowed for in choosing those forms, the paths and the side wells. All structures are closed shells, so no path by way of radicals, or of the solid's own electrons and holes, was searched.", "structures_and_vibrations": "B3LYP-D4 in PySCF, in a C-PCM continuum of water with SMD's radii (but at least 2 Å for metals), then converged the lowest candidates, followed each saddle downhill to both its ends by relaxations in short steps, and gave the vibrations, by differences of its forces. Its basis is def2-SVP on H to F, and def2-TZVP on heavier atoms without the main groups' f functions, with diffuse functions on N, chalcogens and halogens. Every structure, vibration and energy here is from DFT or beyond. ", "energies": "Final energies are single points by PySCF, in the def2-TZVPD basis with density fitting, in SMD's continuum of water at 25 °C, with SMD18's radii for Br and I and at least 2 Å for each metal. Elements past Kr have def2's scalar-relativistic core potentials, and there is no other relativity, no spin–orbit coupling and no counterpoise correction. The second continuum is C-PCM, with 1.2 times the van der Waals radii (1.32 Å for H, and at least 2.4 Å for metals) and no surface tensions. The values in a vacuum are on the same structures. There most ions with two or more negative charges don't bind their last electrons, which only the basis holds in. CCSD(T) is a composite estimate of its basis limit in a vacuum, with ωB97M-V's solvation energy added: Hartree–Fock in quadruple zeta, MP2's correlation extrapolated from triple and quadruple zeta (both by PySCF), and Psi4's DLPNO-CCSD(T) less its local MP2 in triple zeta, with its normal cut-offs, but for a tight one on pairs and looser ones on triples. The bases are jun-cc-pV(n+d)Z for H, B to F and Al to Cl, cc-pwCVnZ for the d block, and aug-cc-pwCVnZ less its highest diffuse shell for the heavier p block, with core potentials from Cu on. The d block's outer cores and the heavier p block's d shells are correlated, and other cores are frozen. On 14 small reactions of ours, the local approximation was 0.014 eV (0.6% of their mean size) from canonical CCSD(T) on average, and at most 0.04 eV (3%), and bound every complex a little too weakly.", "charges_and_bond_orders": "Charges, Wiberg's bond orders (both in intrinsic atomic orbitals) and frontier levels are ωB97M-V's in SMD. Atoms are numbered by their lines in that point's own structure, and angles are in degrees.", "free_energies": "A free energy adds to each method's energy the zero-point and thermal terms of a rigid rotor and harmonic oscillator, with Grimme's free-rotor entropy for soft modes, at 1 mol/L. Each state is the lowest arrangement that was found for it, with no symmetry number or entropy of conformers, so values are for one bond. Changes of conformer and of hydrogen bonds, the moves of protons away from an intermediate's centre or within the reactants' and products' complexes, and a metal's uptake of water are all taken to be fast.", "barriers_and_rates": "The barrier is the largest rise in free energy along the path, from the separate reactants, their complex, or any intermediate that is reached before that rise's top. B3LYP-D4, with estimated thermal terms, judges which minima off the path are so reached. But where such a minimum seemed deep enough to raise the barrier, and its way in lay within about 30 kJ/mol of that top, ωB97M-V at 25 °C settles it for all methods. Every method's barrier is along the path that is lowest by ωB97M-V, which needn't be its own lowest. Rates are Eyring's, with no tunnelling or recrossing. The continuum is that of pure water at 25 °C at every temperature, which is a rough stand-in for a hot or concentrated bath, and its own entropy is counted in the energy. Bringing molecules together costs a gas's entropy here, so a barrier from the separate reactants probably grows too fast with temperature, by roughly 15 kJ/mol in 100 K, and these rates give no reliable activation energy."}, "known_errors": "These calculations missed their check against measurements, in every method. On 31 measured rates of molecules in water, ωB97M-V's barriers are 13 kJ/mol (17%) off on average, which is over a hundredfold in rate. It orders 49 of 53 clearly different pairs of molecules' rates rightly, but its differences are about as far off as the measured ones are large. Against 19 etch rates of Si, Ge and their compounds, each taken as one site's barrier, it's 27 kJ/mol (30%) off, and orders only 16 of 21 clear pairs rightly, so it doesn't predict selectivities. Its 22 activation energies are 30 kJ/mol (51%) too low on average. No molecule tested an oxidation, fluoride's attack on Si, or any bond of Si or Ge but Si–O, and nothing tested HfO₂, ZrO₂, a low-k film or any III–V compound but AlN. For metals, ωB97M-V's barriers are 15 kJ/mol (29%) too low on average for eight exchanges on dissolved Al and Ga. Against nine etch rates of metals' oxides they are 44 (54%) too low, and order only 8 of 14 clear pairs rightly. Water's own path also runs in such a bath, so a barrier above water's doesn't mean that this etchant slows the step. In our own tests, three new searches in place of the one, with an earlier and less thorough way of following them up, moved 102 barriers by 4 kJ/mol (6%) on average, 13 of them by over 10, and by at most 26. Converging and vibrating the structures again in a triple-zeta basis on every atom moved 21 smaller cases' barriers by 1.2 kJ/mol (1.4%) on average, and by at most 4. The forces leave out the grid's response. Adding it, on a finer grid, moved 34 structures' free energies by 0.3 kJ/mol on average (0.4% of a typical barrier), and by at most 3.", "separate_reactants": {"about": "The zero of every level is the cluster alone at 1 mol/L, and the etchant together with its waters at 1 mol/L, each in the continuum. Its metal has taken up no more water there, so the other levels include any that it then binds.", "cluster": {"centre": "Zr6", "centre's_charge": 1.94, "centre's_neighbours": [{"atoms": "Zr6–N5", "group": "NH(Zr), which leaves", "length_ang": 2.007, "bond_order": 1.05, "charge": -1.04, "hydrogen_bonds_accepted": 0}, {"atoms": "Zr6–F7", "group": "F", "length_ang": 1.962, "bond_order": 0.72, "charge": -0.56, "hydrogen_bonds_accepted": 0, "angle_from_the_leaving_atom": 108}, {"atoms": "Zr6–F8", "group": "F", "length_ang": 1.952, "bond_order": 0.76, "charge": -0.55, "hydrogen_bonds_accepted": 0, "angle_from_the_leaving_atom": 108}, {"atoms": "Zr6–F9", "group": "F", "length_ang": 1.961, "bond_order": 0.72, "charge": -0.56, "hydrogen_bonds_accepted": 0, "angle_from_the_leaving_atom": 107}], "highest_filled_eV": -9.809, "lowest_empty_eV": 0.483}, "etchant_with_its_waters": {"molecules": "OH⁻ + 3 H₂O", "highest_filled_eV": -9.85}}, "mechanism": "hydrolysis, in which the metal's uptake of water isn't counted as a step of its own", "lowest_path_found": [{"point": "the reactants' complex", "molecules": "Zr₂H₁₁NO₇F₃⁻", "free_energy_at_25_C_kJ_per_mol": {"ωB97M-V": -229.8, "PBE0-D3(BJ)": -194.5, "r²SCAN-D4": -216.2, "LC-ωPBE-D3(BJ)": -226.0, "ωB97M-V in C-PCM": -295.9}, "energy_without_thermal_terms_by_ωB97M-V_kJ_per_mol": -312.0, "centre": "Zr6", "centre's_charge": 1.81, "centre's_neighbours": [{"atoms": "Zr6–N5", "group": "NH₂(Zr), which leaves", "length_ang": 2.296, "bond_order": 0.44, "charge": -1.01, "hydrogen_bonds_accepted": 0}, {"atoms": "Zr6–F7", "group": "F", "length_ang": 2.029, "bond_order": 0.62, "charge": -0.61, "hydrogen_bonds_accepted": 0, "angle_from_the_leaving_atom": 176}, {"atoms": "Zr6–F8", "group": "F", "length_ang": 2.033, "bond_order": 0.6, "charge": -0.63, "hydrogen_bonds_accepted": 0, "angle_from_the_leaving_atom": 90}, {"atoms": "Zr6–F9", "group": "F", "length_ang": 2.036, "bond_order": 0.59, "charge": -0.63, "hydrogen_bonds_accepted": 0, "angle_from_the_leaving_atom": 86}, {"atoms": "Zr6–O12", "group": "OH", "length_ang": 2.092, "bond_order": 0.61, "charge": -0.87, "hydrogen_bonds_accepted": 1, "angle_from_the_leaving_atom": 87}, {"atoms": "Zr6–O13", "group": "OH", "length_ang": 2.093, "bond_order": 0.61, "charge": -0.88, "hydrogen_bonds_accepted": 1, "angle_from_the_leaving_atom": 88}]}, {"point": "saddle 1", "what": "Between the two ends of its descents, Zr6–N5 breaks.", "unstable_mode_per_cm": "46i", "that_mode_mostly_changes": ["N5–Zr6"], "free_energy_at_25_C_kJ_per_mol": {"ωB97M-V": -147.9, "PBE0-D3(BJ)": -126.8, "r²SCAN-D4": -143.4, "LC-ωPBE-D3(BJ)": -141.3, "ωB97M-V in C-PCM": -193.8}, "energy_without_thermal_terms_by_ωB97M-V_kJ_per_mol": -237.6, "centre": "Zr6", "centre's_charge": 1.84, "centre's_neighbours": [{"atoms": "Zr6–N5", "group": "NH₂(Zr), which leaves", "length_ang": 3.642, "bond_order": 0.04, "charge": -1.0, "hydrogen_bonds_accepted": 0}, {"atoms": "Zr6–F7", "group": "F", "length_ang": 2.019, "bond_order": 0.62, "charge": -0.62, "hydrogen_bonds_accepted": 0, "angle_from_the_leaving_atom": 83}, {"atoms": "Zr6–F8", "group": "F", "length_ang": 2.046, "bond_order": 0.55, "charge": -0.61, "hydrogen_bonds_accepted": 1, "angle_from_the_leaving_atom": 95}, {"atoms": "Zr6–F9", "group": "F", "length_ang": 1.981, "bond_order": 0.7, "charge": -0.58, "hydrogen_bonds_accepted": 0, "angle_from_the_leaving_atom": 174}, {"atoms": "Zr6–O12", "group": "OH", "length_ang": 2.075, "bond_order": 0.64, "charge": -0.87, "hydrogen_bonds_accepted": 1, "angle_from_the_leaving_atom": 65}, {"atoms": "Zr6–O13", "group": "OH", "length_ang": 1.962, "bond_order": 0.94, "charge": -0.86, "hydrogen_bonds_accepted": 0, "angle_from_the_leaving_atom": 69}]}, {"point": "the products' complex", "molecules": "ZrH₄O₃F₃⁻ + ZrH₇NO₄", "free_energy_at_25_C_kJ_per_mol": {"ωB97M-V": -249.5, "PBE0-D3(BJ)": -222.7, "r²SCAN-D4": -243.7, "LC-ωPBE-D3(BJ)": -245.0, "ωB97M-V in C-PCM": -298.7}, "energy_without_thermal_terms_by_ωB97M-V_kJ_per_mol": -339.1, "centre": "Zr6", "centre's_charge": 1.8, "centre's_neighbours": [{"atoms": "Zr6–N5", "group": "NH₃(Zr), which leaves", "length_ang": 6.141, "bond_order": 0, "charge": -0.81, "hydrogen_bonds_accepted": 0}, {"atoms": "Zr6–F7", "group": "F", "length_ang": 2.04, "bond_order": 0.59, "charge": -0.64, "hydrogen_bonds_accepted": 0}, {"atoms": "Zr6–F8", "group": "F", "length_ang": 2.021, "bond_order": 0.61, "charge": -0.62, "hydrogen_bonds_accepted": 0}, {"atoms": "Zr6–F9", "group": "F", "length_ang": 2.037, "bond_order": 0.57, "charge": -0.59, "hydrogen_bonds_accepted": 1}, {"atoms": "Zr6–O10", "group": "OH", "length_ang": 2.077, "bond_order": 0.66, "charge": -0.89, "hydrogen_bonds_accepted": 1}, {"atoms": "Zr6–O12", "group": "OH₂", "length_ang": 2.306, "bond_order": 0.31, "charge": -0.75, "hydrogen_bonds_accepted": 0}, {"atoms": "Zr6–O13", "group": "OH", "length_ang": 2.022, "bond_order": 0.81, "charge": -0.89, "hydrogen_bonds_accepted": 0}]}], "barrier": {"at_25_C_kJ_per_mol": {"ωB97M-V": 81.9, "PBE0-D3(BJ)": 67.7, "r²SCAN-D4": 72.8, "LC-ωPBE-D3(BJ)": 84.7, "ωB97M-V in C-PCM": 102.1}, "range_over_the_methods_kJ_per_mol": 34.4, "that_range_as_percent_of_ωB97M-V's_barrier": 42, "by_ωB97M-V_it_runs": "from the reactants' complex to saddle 1", "its_parts_by_ωB97M-V_kJ_per_mol": {"energy_in_a_vacuum": 57.4, "the_continuum": 17.0, "zero_point_energy": 3.6, "thermal_enthalpy": -3.7, "minus_T_times_entropy": 7.6}, "the_same_rise_by_the_structures'_B3LYP-D4_kJ_per_mol": 72.8}, "rates": [{"celsius": 25, "barrier_by_ωB97M-V_kJ_per_mol": 81.9, "log10_of_the_rate_per_second_with_1_mol_per_L_of_etchant": {"ωB97M-V": -1.6, "PBE0-D3(BJ)": 0.9, "r²SCAN-D4": 0.0, "LC-ωPBE-D3(BJ)": -2.0, "ωB97M-V in C-PCM": -5.1}}, {"celsius": 80, "barrier_by_ωB97M-V_kJ_per_mol": 83.3, "log10_of_the_rate_per_second_with_1_mol_per_L_of_etchant": {"ωB97M-V": 0.5, "PBE0-D3(BJ)": 2.6, "r²SCAN-D4": 1.9, "LC-ωPBE-D3(BJ)": 0.1, "ωB97M-V in C-PCM": -2.4}}], "net_reaction": {"about": "That bond's reaction with the neutral reagent, between separate molecules in the continuum with no explicit water, each at 1 mol/L but for water, which is pure. The form of [NH2][Zr]([OH])([OH])[OH] that is used has NH₃(Zr) and O(Zr) in place of the named form's NH₂(Zr) and OH(Zr), since none was found that is clearly lower by ωB97M-V. Against eight measured equilibria, ωB97M-V's net reactions are 28 kJ/mol (109%) too favourable for the four in which HF replaces a borate's OH, and 6 (47%) off on average for the rest.", "smiles": "O + [OH][Zr]([OH])([OH])[NH][Zr]([F])([F])[F] >> [NH2][Zr]([OH])([OH])[OH] + [OH][Zr]([F])([F])[F]", "free_energy_at_25_C_kJ_per_mol": {"ωB97M-V": -63.1, "PBE0-D3(BJ)": -61.6, "r²SCAN-D4": -67.0, "LC-ωPBE-D3(BJ)": -67.5, "CCSD(T)": -77.4, "ωB97M-V in C-PCM": -47.9}, "energy_without_thermal_terms_by_ωB97M-V_kJ_per_mol": -55.1}, "starts_in_the_search": 12499, "series": ["MF₃–NHM(OH)₃, in which what changes is the element M", "ZrF₃–NHZr(OH)₃ with each etchant"], "structures_ang": {"the separate cluster": ["O 0.910 1.630 2.292", "Zr 0.044 0.120 1.326", "O 1.282 -1.317 0.774", "O -1.541 -0.437 2.387", "N -0.583 0.780 -0.550", "Zr -0.047 -0.054 -2.295", "F 1.909 0.024 -2.418", "F -0.896 0.964 -3.727", "F -0.626 -1.928 -2.252", "H 1.824 1.933 2.192", "H 1.152 -2.274 0.700", "H -2.240 -1.053 2.127", "H -1.188 1.612 -0.557"], "the reactants' complex": ["O 1.436 -2.184 1.802", "Zr 1.094 -0.240 1.459", "O 3.011 0.336 1.382", "O -1.149 -0.742 1.370", "N 0.901 -0.498 -0.806", "Zr -0.802 -0.107 -2.295", "F -2.239 0.337 -3.657", "F -0.391 -1.869 -3.222", "F 0.604 0.774 -3.474", "O 0.593 0.461 3.297", "O 0.386 1.825 0.770", "O -1.156 1.673 -1.255", "O -2.069 -1.142 -0.989", "H 0.846 -2.931 1.967", "H 3.446 1.188 1.253", "H -1.574 -0.916 0.458", "H 1.166 -1.479 -0.946", "H -1.751 -0.160 1.857", "H 0.004 2.394 1.455", "H -1.337 2.517 -1.691", "H -0.254 1.844 -0.031", "H -0.181 0.968 3.576", "H 1.701 0.030 -1.174", "H -2.287 -2.077 -1.106"], "saddle 1": ["O 0.025 2.439 -0.300", "Zr -1.072 0.922 1.058", "O -1.857 2.544 1.963", "O -2.086 0.321 -0.561", "N 0.918 0.358 1.276", "Zr 1.334 -0.852 -2.134", "F 3.262 -1.072 -1.575", "F -0.531 -0.284 -2.756", "F 1.732 -1.601 -3.924", "O -0.747 -2.878 1.318", "O -1.714 -0.560 2.315", "O 1.623 1.189 -1.899", "O 0.642 -2.271 -0.969", "H -0.541 3.050 -0.796", "H -1.351 3.252 2.387", "H -1.626 0.077 -1.389", "H 1.230 -0.464 1.793", "H -1.505 -3.437 1.094", "H -1.637 -0.531 3.279", "H 2.521 1.470 -1.669", "H 0.142 -2.448 -0.137", "H -1.140 -2.054 1.712", "H 1.731 0.833 0.887", "H 0.647 1.997 -0.974"], "the products' complex": ["O -1.721 -1.558 -0.325", "Zr 0.327 -1.982 -0.259", "O 0.525 -1.539 1.683", "O 0.717 -0.590 -1.607", "N 2.712 -2.335 -0.198", "Zr -0.876 2.591 0.560", "F -2.346 3.049 1.898", "F -1.875 3.640 -0.848", "F -0.262 1.078 1.778", "O 0.534 1.994 -0.843", "O 0.222 -3.940 -0.702", "O -2.316 0.944 -0.169", "O 0.296 4.081 1.266", "H -2.336 -2.073 0.217", "H 0.272 -0.614 1.889", "H -2.085 -0.051 -0.227", "H 3.221 -1.481 0.049", "H 2.988 -3.046 0.486", "H 0.315 -4.313 -1.591", "H -2.854 1.151 -0.948", "H 0.667 0.375 -1.360", "H 0.755 2.551 -1.603", "H 3.086 -2.643 -1.100", "H 0.035 4.711 1.952"]}, "run_times": ["search by a learned potential (OrbMol-v2) plus a model of solvation (24 atoms): 683 s on 32 vCPUs (AMD EPYC).", "convergence of saddles, with the descents to their ends, by B3LYP-D4 in C-PCM water, in PySCF (24 atoms): 771 s on 8 vCPUs (AMD EPYC).", "relaxation of the lowest candidates by B3LYP-D4 in C-PCM water, in PySCF, 4 runs (13 to 24 atoms): 232 to 701 s each on 8 vCPUs (AMD EPYC, Intel Xeon).", "search by a learned potential (OrbMol-v2) plus a model of solvation, 7 runs (10 to 24 atoms): 28 to 1,260 s each on 16 vCPUs (AMD EPYC, Intel Xeon).", "vibrations by B3LYP-D4 in C-PCM water, in PySCF, 4 runs (13 to 24 atoms): 264 to 1,273 s each on 16 vCPUs (AMD EPYC, Intel Xeon).", "def2-TZVPD single points in PySCF, in four functionals in SMD water, and in ωB97M-V also in C-PCM and a vacuum, 3 runs (24 atoms): 820 to 866 s each on 8 vCPUs (AMD EPYC, Intel Xeon).", "relaxation of the lowest candidates by B3LYP-D4 in C-PCM water, in PySCF, 4 runs (3 to 11 atoms): 17 to 108 s each on 4 vCPUs (AMD EPYC).", "vibrations by B3LYP-D4 in C-PCM water, in PySCF, 4 runs (3 to 11 atoms): 7 to 144 s each on 4 vCPUs (AMD EPYC).", "search by a learned potential (OrbMol-v2) plus a model of solvation, 3 runs (3 to 10 atoms): 10 to 226 s each on 4 vCPUs (AMD EPYC).", "def2-TZVPD single points in PySCF, in four functionals in SMD water, and in ωB97M-V also in C-PCM and a vacuum, 5 runs (3 to 13 atoms): 18 to 357 s each on 4 vCPUs (AMD EPYC)."]}